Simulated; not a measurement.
{"material": "amorphous Al₆₄Zn₃₆ oxide", "family": "silicate glasses and oxynitrides", "design": {"base": "Al", "second": "Zn", "second_percent": 36, "third": null, "third_percent": 0, "fourth": null, "fourth_percent": 0, "nitrogen": 0}, "nominal_atomic_percent": {"Al": 27.59, "O": 56.9, "Zn": 15.52}, "method": "One cell of this glass, which learned potentials quenched from the melt and DFT then relaxed. One cell's values scatter about the glass's. Springs kept the hot anions from pairing. So fast a quench leaves more disorder than a real glass has, and the composition may really crystallise or unmix. VASP then calculated the cells in r²SCAN+rVV10 at one k-point, without spin. A cell counts as relaxed if no force is over 0.15 eV/Å. A learned potential proposes how the ions follow a strain or a field, and directions in which it slides are pinned. That can leave one cell's modulus a fifth too high. The moduli are Voigt's averages, an upper bound. Neighbours are counted within 1.32 times the cation's usual distance to its three nearest anions, and their means are over the cations. The mean bond length averages each kind of bond's median. The formation energy is from the elements' crystals and molecules, whose runs had their own cutoff and k-meshes, with no correction. The electrons' responses are plain r²SCAN's. The spectrum is of independent electrons on a finer mesh, with the empty bands raised by HSE06's shift. Tauc's line is fitted where α is 30,000 to 200,000 per cm, and no gap is given where it ends well below the cells' lowest transitions. The index is at 633 nm, from ε∞ in a finite field, with that spectrum's dispersion.", "check_against_measurements": {"summary": "Against measurements on dense films and bulk glasses of oxides and oxynitrides, this method's mean error, and its root-mean-square error in a change, were: density 1% low and 5% (45 cases); Young's modulus 18% low and 21% (29 cases); index 1% high and 3% (34 cases); dielectric constant κ 3% low and 37% (76 cases); Tauc gap 13% low and 23% (31 cases, and 1 with no value). Over amorphous materials of all sorts, they were 1% high and 2% for 50 bond lengths, and 1% high and 13% for 53 coordination numbers. No formation energy or thermal conductivity was compared.", "properties": {"density": {"bar": "met", "least_change_taken_as_resolved": "12%"}, "Young's modulus": {"bar": "missed, with an error in a change of 21% (23% among films), against a bar of 11% and 64% for predicting no change", "least_change_taken_as_resolved": "26%"}, "refractive index": {"bar": "missed, with an error in a change of 4.1% among films, against a bar of 3.5% and 19% for predicting no change", "least_change_taken_as_resolved": "7%"}, "dielectric constant κ": {"bar": "missed, with an error in a change of 37% (45% among films), against a bar of 15% and 90% for predicting no change", "least_change_taken_as_resolved": "45%"}, "Tauc gap": {"bar": "missed, with an error in a change of 23%, against a bar of 9% and 39% for predicting no change", "least_change_taken_as_resolved": "26%"}, "mean bond length": {"bar": "missed, with an error in a change of 2.7% among films, against a bar of 2% and 22% for predicting no change", "least_change_taken_as_resolved": "4%"}, "mean coordination number": {"bar": "missed, with an error in a change of 13% (15% among films), against a bar of 10% and 69% for predicting no change", "least_change_taken_as_resolved": "17%"}}}, "atoms_in_the_cell": {"Al": 28, "O": 58, "Zn": 16}, "density_g_per_cm3": 3.769, "youngs_modulus_gpa": 118.745, "mean_coordination": 4.341, "mean_bond_length_angstrom": 1.87, "formation_energy_ev_per_atom": -2.68, "static_dielectric_constant": 9.473, "refractive_index": 1.738, "bulk_modulus_gpa": 87.08, "shear_modulus_gpa": 46.65, "electronic_dielectric_constant": 2.955, "hse06_gap_between_levels_at_gamma_ev": 3.694, "failures": [], "structure_from_the_learned_potential": {"cubic_cell_side_angstrom": 10.638, "positions_angstrom": {"Al": [[3.085, 9.396, 7.6], [1.714, 0.49, 9.688], [3.338, 6.778, 4.18], [2.07, 6.87, 9.068], [2.973, 3.663, 5.681], [0.576, 5.461, 6.482], [2.967, 7.741, 1.322], [9.078, 4.239, 8.157], [0.384, 9.28, 2.432], [7.152, 2.62, 4.81], [9.002, 0.877, 3.244], [4.164, 2.437, 7.798], [4.559, 3.77, 3.009], [6.083, 8.171, 0.584], [3.539, 2.441, 0.354], [6.364, 6.806, 3.313], [1.262, 8.55, 5.443], [5.847, 10.597, 6.63], [8.529, 5.254, 4.495], [1.519, 1.004, 6.63], [7.868, 2.027, 0.635], [10.269, 8.833, 10.276], [10.157, 2.952, 5.547], [4.556, 9.228, 4.702], [7.701, 10.012, 9.08], [10.058, 4.183, 0.32], [7.001, 4.14, 2.301], [2.455, 5.169, 1.264]], "O": [[7.312, 4.126, 8.44], [4.456, 8.554, 1.111], [2.856, 8.392, 4.724], [1.98, 9.149, 1.681], [8.918, 5.478, 0.008], [10.525, 0.333, 2.544], [8.555, 0.315, 7.714], [3.358, 2.895, 9.304], [2.992, 5.536, 5.337], [2.663, 6.515, 0.066], [5.723, 6.63, 6.926], [10.088, 4.779, 5.078], [4.68, 1.179, 0.844], [5.649, 5.22, 2.8], [7.683, 0.977, 2.034], [10.265, 3.512, 9.3], [6.542, 1.506, 5.958], [0.239, 8.595, 4.024], [2.09, 1.436, 0.515], [9.462, 2.684, 1.055], [3.394, 7.735, 8.162], [1.205, 3.719, 6.328], [6.874, 3.511, 0.693], [5.417, 1.261, 8.177], [7.072, 7.595, 1.92], [2.788, 6.403, 2.539], [1.951, 5.418, 8.098], [6.506, 9.68, 10.45], [1.088, 1.447, 8.324], [3.14, 10.296, 9.125], [6.04, 6.798, 10.101], [4.951, 7.498, 4.022], [4.429, 3.968, 6.914], [0.174, 1.275, 5.586], [4.167, 10.0, 6.394], [3.389, 3.241, 4.072], [3.019, 1.93, 6.536], [0.875, 7.164, 6.348], [8.557, 10.236, 4.269], [7.25, 4.306, 5.291], [10.063, 8.28, 1.317], [6.137, 2.814, 3.277], [9.131, 2.903, 7.011], [3.694, 3.865, 1.402], [0.958, 4.465, 0.993], [8.809, 8.671, 9.373], [1.57, 9.83, 6.705], [7.732, 6.855, 4.491], [8.838, 2.378, 4.239], [0.161, 10.525, 10.251], [6.385, 9.418, 7.933], [7.919, 1.204, 9.768], [4.482, 10.46, 3.414], [8.396, 5.055, 2.74], [0.71, 7.911, 9.249], [8.932, 8.487, 6.393], [6.232, 9.451, 5.276], [9.779, 5.677, 7.578]], "Zn": [[3.76, 6.019, 7.049], [9.78, 1.461, 8.723], [5.55, 7.724, 8.519], [0.287, 1.476, 1.112], [7.037, 7.992, 6.248], [6.277, 4.797, 6.889], [8.97, 8.385, 4.422], [1.522, 3.535, 8.527], [3.542, 10.367, 1.751], [9.185, 10.513, 6.029], [5.051, 0.151, 9.804], [7.325, 2.037, 7.83], [8.801, 6.783, 1.403], [7.022, 5.151, 10.106], [9.843, 7.628, 7.827], [5.934, 0.69, 2.646]]}}, "structure_relaxed_by_dft": {"cubic_cell_side_angstrom": 10.634, "positions_angstrom": {"Al": [[3.071, 9.378, 7.601], [1.71, 0.491, 9.68], [3.317, 6.779, 4.188], [2.065, 6.86, 9.07], [2.974, 3.667, 5.679], [0.589, 5.459, 6.483], [2.95, 7.726, 1.324], [9.077, 4.222, 8.146], [0.369, 9.289, 2.425], [7.155, 2.618, 4.803], [8.995, 0.88, 3.236], [4.178, 2.437, 7.786], [4.573, 3.773, 3.002], [6.069, 8.165, 0.602], [3.552, 2.442, 0.355], [6.353, 6.813, 3.331], [1.244, 8.558, 5.437], [5.836, 10.595, 6.621], [8.541, 5.258, 4.489], [1.527, 1.01, 6.616], [7.849, 2.016, 0.632], [10.259, 8.843, 10.262], [10.163, 2.955, 5.531], [4.542, 9.222, 4.704], [7.696, 10.001, 9.074], [10.05, 4.178, 0.32], [7.019, 4.144, 2.296], [2.454, 5.15, 1.274]], "O": [[7.317, 4.114, 8.437], [4.441, 8.539, 1.124], [2.837, 8.399, 4.719], [1.96, 9.139, 1.67], [8.924, 5.483, 0.009], [10.518, 0.346, 2.532], [8.573, 0.308, 7.722], [3.384, 2.896, 9.299], [2.988, 5.536, 5.348], [2.647, 6.493, 0.073], [5.736, 6.629, 6.951], [10.101, 4.783, 5.07], [4.679, 1.169, 0.859], [5.666, 5.222, 2.798], [7.673, 0.973, 2.035], [10.241, 3.486, 9.302], [6.54, 1.509, 5.955], [0.227, 8.599, 4.015], [2.098, 1.438, 0.503], [9.441, 2.684, 1.054], [3.395, 7.72, 8.168], [1.215, 3.719, 6.327], [6.866, 3.508, 0.692], [5.413, 1.241, 8.159], [7.061, 7.602, 1.938], [2.771, 6.392, 2.545], [1.939, 5.411, 8.099], [6.492, 9.658, 10.438], [1.106, 1.452, 8.311], [3.133, 10.281, 9.127], [6.032, 6.793, 10.115], [4.934, 7.487, 4.042], [4.436, 3.973, 6.91], [0.191, 1.286, 5.561], [4.161, 9.976, 6.399], [3.394, 3.257, 4.067], [3.029, 1.935, 6.528], [0.879, 7.166, 6.342], [8.556, 10.241, 4.269], [7.251, 4.308, 5.267], [10.039, 8.298, 1.308], [6.141, 2.819, 3.276], [9.13, 2.905, 6.986], [3.709, 3.866, 1.403], [0.968, 4.409, 0.994], [8.798, 8.654, 9.365], [1.563, 9.831, 6.704], [7.731, 6.852, 4.494], [8.838, 2.384, 4.225], [0.142, 10.543, 10.225], [6.393, 9.417, 7.916], [7.884, 1.184, 9.768], [4.464, 10.46, 3.417], [8.416, 5.061, 2.732], [0.722, 7.924, 9.251], [8.941, 8.488, 6.385], [6.224, 9.451, 5.261], [9.784, 5.666, 7.576]], "Zn": [[3.779, 6.006, 7.06], [9.788, 1.427, 8.763], [5.541, 7.735, 8.535], [0.318, 1.535, 1.14], [7.039, 8.008, 6.263], [6.297, 4.798, 6.874], [8.947, 8.387, 4.412], [1.521, 3.528, 8.532], [3.521, 10.352, 1.756], [9.197, 10.524, 6.027], [5.052, 0.151, 9.801], [7.341, 2.021, 7.823], [8.784, 6.794, 1.393], [7.017, 5.151, 10.092], [9.847, 7.624, 7.819], [5.909, 0.696, 2.628]]}}, "run_times": ["melt and quench on the learned potential PET-MAD-S 1.6 (with VASP's single points, to correct its pressure), 4 runs (102 atoms): 1,762 to 5,960 s each on 16 vCPUs (AMD EPYC, Intel Xeon).", "r²SCAN+rVV10 relaxation in VASP, 6 runs (100 to 102 atoms): 433 to 1,512 s each on 16 vCPUs (AMD EPYC, Intel Xeon).", "r²SCAN response to a field in VASP, 4 runs (100 to 102 atoms): 784 to 1,799 s each on 16 vCPUs (AMD EPYC, Intel Xeon).", "r²SCAN+rVV10 force constants in VASP, 4 runs (100 to 102 atoms): 1,095 to 1,668 s each on 16 vCPUs (AMD EPYC, Intel Xeon).", "r²SCAN+rVV10 elastic constants in VASP, 6 runs (100 to 102 atoms): 1,313 to 2,678 s each on 16 vCPUs (AMD EPYC, Intel Xeon).", "HSE06 levels in VASP, 4 runs (100 to 102 atoms): 151 to 302 s each on 16 vCPUs (AMD EPYC, Intel Xeon).", "r²SCAN optical spectrum in VASP, 4 runs (100 to 102 atoms): 692 to 1,859 s each on 16 vCPUs (AMD EPYC, Intel Xeon).", "melt and quench on the learned potential PET-MAD-S 1.6 (with VASP's single points, to correct its pressure), 2 runs (100 atoms): 5,817 to 6,513 s each on 4 vCPUs (AMD EPYC)."]}